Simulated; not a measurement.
{"formula": "Ba(O2)3", "space_group": "Pbca", "property": "relaxed structure and formation energy", "method": {"name": "r²SCAN", "program": "dft", "known_error": "On oxides and halides in our tests, it missed measured formation enthalpies by 0.07 eV per atom and volumes by 1% on average. Its competing phases and elements may have used any of our builds. Put on one zero, their energies agreed within 0.13 meV per atom in nine of ten, but about one magnetic run in fifty ended in another state."}, "notes": ["DFT took every step of the relaxation. No distortion of lower symmetry was looked for, except any that an order of spins or orbitals brings, so the crystal may be unstable against one.", "The hull is built from a list of measured and predicted phases of these elements, in the same method. Most of those were relaxed by a learned potential and then loosely by DFT, which in a few left the potential's cell as it was.", "A label such as O1 counts that element's sites, in the structure's order.", "The formation energy is relative to bcc Ba and O₂ molecules.", "r²SCAN can give a metal moments that are too large, or that the real one lacks, and can choose the wrong order."], "caution": "Some of these results are doubtful; see the notes after them.", "values": {"formation_energy_eV_per_atom": -0.827, "energy_above_hull_meV_per_atom": 84, "cohesive_energy_eV_per_atom": 3.55, "band_gap_eV": 0.0, "states_at_fermi_level_per_eV_per_atom": 0.1, "unenhanced_sommerfeld_coefficient_mJ_per_K2_per_mol_of_atoms": 0.23, "density_g_per_cm3": 3.55, "volume_Å3_per_atom": 15.57, "magnetic_order": "ferrimagnetic", "kind_of_order_is_decided_in_this_method": false, "net_moment_μB_per_formula_unit": 2.0, "dimensions_of_bonding": 3, "is_polar": false, "nearest_neighbours_Å": {"O–O": 1.26, "Ba–O": 2.68}, "neighbours": {"Ba": "13 O at 2.68 to 3.25 Å [1 more O at 3.51 Å]", "O1": "1 O at 1.26 Å and 1 Ba at 2.89 Å", "O2 and O4": "1 O at 1.33 Å and 3 Ba (2 at 2.68 to 2.76 and 1 at 3.15 to 3.25 Å)", "O3, O5 and O6": "1 O at 1.26 to 1.27 Å and 2 Ba at 2.83 to 3.02 Å"}, "lowest_mixture_of_other_formulas": [{"formula": "O2", "space_group": "C2/m", "share_of_atoms": 0.571, "formation_energy_eV_per_atom": -0.028, "structure_is_from": "the Materials Project"}, {"formula": "BaO2", "space_group": "I4/mmm", "share_of_atoms": 0.429, "formation_energy_eV_per_atom": -2.087, "structure_is_from": "the Materials Project"}], "energy_above_that_mixture_meV_per_atom": 84, "lower_form_from_a_second_start": {"space_group": "Pbca", "cell": {"a": 4.622, "b": 8.401, "c": 23.365}, "sites": [["Ba", "8c", 0.0546, 0.3198, 0.0825], ["O", "8c", -0.0293, 0.6441, 0.5142], ["O", "8c", 0.2741, 0.9042, 0.2133], ["O", "8c", 0.1077, 0.1237, 0.3865], ["O", "8c", 0.2275, 0.5475, 0.2182], ["O", "8c", 0.1623, -0.0377, 0.8715], ["O", "8c", 0.2408, 0.4348, 0.5103]]}}, "structure": {"cell": {"a": 7.275, "b": 7.117, "c": 16.844}, "sites": [["Ba", "8c", 0.0484, 0.2445, 0.146], ["O", "8c", 0.0813, 0.6951, 0.5149], ["O", "8c", 0.1416, 0.8369, 0.2229], ["O", "8c", 0.182, 0.0593, 0.3858], ["O", "8c", 0.1146, 0.6544, 0.2107], ["O", "8c", 0.1966, 0.0629, 0.8698], ["O", "8c", 0.1647, 0.5618, 0.5484]], "relaxed_in": "r²SCAN", "before_relaxation": {"source": "a calculated one from the Materials Project", "space_group": "Pbca", "cell": {"a": 6.621, "b": 8.153, "c": 17.669}, "sites": [["Ba", "8c", 0.0387, 0.2326, 0.1286], ["O", "8c", 0.1292, 0.672, 0.5231], ["O", "8c", 0.1438, 0.6755, 0.227], ["O", "8c", 0.1772, 0.0334, 0.3808], ["O", "8c", 0.1823, 0.5242, 0.2052], ["O", "8c", 0.1825, 0.0734, 0.8645], ["O", "8c", 0.2165, 0.536, 0.543]]}}, "notes_on_the_results": {"notes": ["The states at the Fermi level are averaged over about 0.1 eV. Its bands overlap so little that this average may be what gives it most of them, so they and the Sommerfeld coefficient are only rough.", "A second start reached a lower form with another magnetic state, so the kind of order isn't decided.", "The crystal's relaxation moved far from the starting structure.", "Through its 13 O, Ba shares faces with 2 Ba, and edges with 6 Ba.", "Started from a learned potential's guess instead, DFT relaxes the crystal into another form, with space group Pbca and 16.20 Å³ per atom, which is 9 meV per atom lower. That form is antiferromagnetic, with moments of up to 0.57 μB within atomic spheres.", "Neighbours in that form: Ba has 13 O at 2.70 to 3.52 Å [1 more O at 3.79 Å]. O1 and O6 have 1 O at 1.31 Å and 3 Ba at 2.70 to 2.92 Å. O2 has 1 O at 1.21 Å and 1 Ba at 3.24 Å. O3 has 1 O at 1.33 Å and 3 Ba (1 at 2.74, 1 at 2.76 and 1 at 3.13 Å). O4 has 1 O at 1.21 Å. O5 has 1 O at 1.33 Å and 3 Ba (2 at 2.79 and 1 at 3.52 Å).", "In that form the strongest bonds, judged by their lengths, form layers, and the shortest contact between those is O–O at 2.75 Å.", "The other values and the later notes are of the crystal, and not of that form.", "Another structure of this formula, one from the Materials Project in space group Pbca too but with its atoms arranged differently, lies 13 meV per atom below the crystal. That structure has a formation energy of −0.839 eV per atom and 15.0 Å³ per atom, and is listed with 56 atoms in its primitive cell. On its own mesh of k-points, that structure's gap is 0.5 eV in r²SCAN (a full calculation may find another magnetic order, and a gap that differs by about 1 eV).", "Any gap is under 0.05 eV, as the valence and conduction bands touch or nearly do. They are at most 0.03 eV apart. The crystal's O₂ or O₃ groups have unpaired electrons, which r²SCAN spreads into a band. The superoxides of K, Rb and Cs are really insulators (Kováčik et al., 2012, arXiv:1206.1423), and this crystal may well be one too."]}, "run_times": {"relaxation_and_ground_state": ["The learned potential PET-MAD, first guess at the structure, which DFT may not use (56 atoms): 22 s on 4 vCPUs (Intel Xeon).", "r²SCAN single point, 91 runs: from 10 s (56 atoms, 40 k-points, light settings) to 3.0 min (112 atoms, 56 k-points, spin-polarised) on 16 vCPUs (AMD EPYC), summing to 88 min.", "r²SCAN relaxation, 26 runs (spin-polarised): from 27 s (56 atoms, 18 k-points, 2 steps) to 10 min (56 atoms, 48 k-points, 29 steps) on 16 vCPUs (AMD EPYC), summing to 84 min.", "r²SCAN single point with band energies, 4 runs (56 atoms, 100 k-points, spin-polarised): from 70 s (bands at 4 k-points) to 2.7 min (bands at 88 k-points) on 16 vCPUs (AMD EPYC), summing to 6.3 min.", "Together these used 47 vCPU-hours."]}}